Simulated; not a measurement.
{"formula": "Rb6O(PO4)Cl", "space_group": "F-43m", "property": "electric field gradients and quadrupole couplings", "method": {"name": "r²SCAN", "program": "dft", "known_error": "In our tests on 74 crystals, 83 quadrupole couplings of various elements lay typically 10% from the measured ones, and within 25% four times in five, though small ones can be far off."}, "notes": ["The gradients are for atoms at rest. Vzz is the tensor's principal value of largest size. A coupling is the size of eQVzz/h, for the isotope's tabulated quadrupole moment Q (Stone, IAEA, INDC(NDS)-0833, 2021). A site's number counts its element's sites in the structure's order.", "The remaining notes are on the crystal's structure and ground state.", "The gap in r²SCAN is typically 20 to 30% too narrow, by our tests."], "structure": {"cell": {"a": 10.954}, "sites": [["Rb", "24f", 0.2417, 0, 0], ["P", "4c", 0.25, 0.25, 0.25], ["O", "4a", 0, 0, 0], ["O", "16e", 0.3319, 0.3319, 0.3319], ["Cl", "4d", 0.75, 0.75, 0.75]], "relaxed_in": "r²SCAN", "starting_structure": "a calculated one from the Open Quantum Materials Database"}, "values": {"sites": {"Rb": {"Vzz_1e21_V_per_m2": 9.69, "asymmetry": 0.79, "Vzz_axis": "along ⟨110⟩", "isotope": "87Rb", "quadrupole_coupling_size_MHz": 31.3, "highest_NQR_line_MHz": 17.2}, "P": {"Vzz_1e21_V_per_m2": 0.0}, "O1": {"Vzz_1e21_V_per_m2": 0.0}, "O2": {"Vzz_1e21_V_per_m2": 8.6, "asymmetry": 0.0, "isotope": "17O", "quadrupole_coupling_size_MHz": 5.32, "highest_NQR_line_MHz": 1.6}, "Cl": {"Vzz_1e21_V_per_m2": 0.0}}}, "ground_state": {"method": "r²SCAN", "program": "dft", "energy_above_hull_meV_per_atom": 65, "magnetic_order": "none"}, "run_times": {"this_property": ["r²SCAN single point with electric field gradients (13 atoms, 5×5×5 k-mesh): 18 s on 4 vCPUs (Intel Xeon)."]}}